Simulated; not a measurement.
{"formula": "HfP2O6F2", "space_group": "P-3m1", "property": "one free layer's structure and bands, and the energy to peel it off the crystal", "method": {"name": "r²SCAN+rVV10, with HSE06 for the gap that is marked so", "program": "dft", "known_error": "In our tests its exfoliation energies lay within the wide scatter of measurements for three crystals and 35% under the one measurement for a fourth, the gaps of 11 monolayers were on average a fifth narrower than tunnelling spectra give on a substrate (which itself narrows them), and the ionisation energies of three dichalcogenides were within 0.15 eV of the usual values on a substrate, so that with the narrow gaps their affinities came out 0.4 to 0.6 eV too large, while wide-gap BN's ionisation energy was 1.5 eV too small. Those tests were all without HSE06."}, "notes": ["The layer's other figures leave out spin–orbit coupling.", "The shortest contact between the crystal's layers is O–F.", "The layer was relaxed with about 14 Å of vacuum between its images, keeping its symmetry, and wasn't tested for distortions or unstable vibrations. Its cell is converged to about 0.3% by its stress, with any steps made between relaxations in fixed cells.", "The space group and the ground state are the bulk crystal's, as are the sizes of the errors in the later notes, though their warnings about the method hold for the layer too.", "The remaining notes are on the crystal's structure and ground state.", "The gap in r²SCAN+rVV10 is typically 20 to 30% too narrow, by our tests."], "caution": "Some of these results are doubtful; see the notes after them.", "structure": {"free_layer": {"layer_group_in_its_standard_setting": "p-3m1", "cell": {"a": 5.416, "b": 5.416, "gamma": 120.0}, "columns": ["element", "x", "y", "height_Å"], "atoms": [["Hf", 0.0, 0.0, 0.0], ["P", 0.3333, 0.6667, -1.596], ["P", 0.6667, 0.3333, 1.596], ["O", 0.1786, 0.3572, -1.183], ["O", 0.1786, 0.8214, -1.183], ["O", 0.6428, 0.8214, -1.183], ["O", 0.3572, 0.1786, 1.183], ["O", 0.8214, 0.1786, 1.183], ["O", 0.8214, 0.6428, 1.183], ["F", 0.3333, 0.6667, -3.135], ["F", 0.6667, 0.3333, 3.135]], "relaxed_in": "r²SCAN+rVV10"}, "bulk_crystal": {"cell": {"a": 5.431, "c": 5.721}, "sites": [["Hf", "1a", 0, 0, 0], ["P", "2d", "1/3", "2/3", 0.275], ["O", "6i", 0.1788, 0.8212, 0.2051], ["F", "2d", "1/3", "2/3", 0.5456]], "relaxed_in": "r²SCAN+rVV10", "starting_structure": "a calculated one from the Open Quantum Materials Database"}}, "values": {"exfoliation_energy_meV_per_Å2": 17.4, "exfoliation_energy_meV_per_atom": 41, "layer_band_gap_eV": 5.58, "layer_gap_is_direct": true, "layer_valence_top_at": "Γ", "layer_conduction_bottom_at": "Γ", "layer_band_gap_hse06_eV": 6.82, "layer_band_gap_with_spin_orbit_eV": 5.54, "layer_ionisation_energy_eV": 8.3, "layer_electron_affinity_eV": 2.72, "layer_magnetic_order": "none", "layer_thickness_between_outermost_nuclei_Å": 6.27, "layer_strain_when_freed_percent": -0.3, "layer_spacing_in_the_crystal_Å": 5.72, "shortest_contact_between_layers_Å": 3.07}, "ground_state": {"method": "r²SCAN+rVV10", "program": "dft", "energy_above_hull_meV_per_atom": 0, "magnetic_order": "none"}, "notes_on_the_results": {"notes": ["Where the edges lie is less sure than the gap, since other valleys may come close.", "In HSE06, by the DFT code, at the same positions and without spin–orbit coupling, the layer's gap is 6.82 eV, direct or nearly so. The crystal's gap in HSE06 is 6.71 eV.", "In the DFT code's r²SCAN+rVV10, the layer's gap is 5.54 eV with spin–orbit coupling and 5.58 eV without."]}, "run_times": {"this_property": ["r²SCAN+rVV10 single point, 2 runs (11 atoms): 8 s (5×5×5 k-mesh) and 10 s (25 k-points, cell with vacuum) on 4 vCPUs (AMD EPYC).", "r²SCAN+rVV10 relaxation in a fixed cell, 3 runs (11 atoms, 25 k-points, cell with vacuum, 5 steps): 13 to 19 s each on 4 vCPUs (AMD EPYC), summing to 45 s.", "r²SCAN+rVV10 single point, 6 runs (11 atoms): from 7 s to 12 s (both of those: 5×5×5 k-mesh) on 4 vCPUs, summing to 51 s.", "r²SCAN+rVV10 single point with band energies, 2 runs (11 atoms, 25 k-points, bands at 33 k-points, cell with vacuum): 9 to 10 s each on 16 vCPUs (AMD EPYC).", "r²SCAN+rVV10 single point with band energies, 2 runs (11 atoms, 25 k-points, bands at 8 k-points, cell with vacuum): 10 to 11 s each on 4 vCPUs.", "HSE06 single point with band energies (11 atoms, 16 k-points, bands at 2 k-points, cell with vacuum): 22 s on 16 vCPUs (AMD EPYC).", "HSE06 single point (11 atoms, 48 k-points): 11 s on 16 vCPUs (AMD EPYC).", "r²SCAN+rVV10+SOC single point with band energies (11 atoms, 16 k-points, bands at 7 k-points, cell with vacuum): 10 s on 16 vCPUs (AMD EPYC).", "Together these used 26 vCPU-minutes."]}}